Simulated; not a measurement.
{"formula": "UScTc2", "space_group": "P4/mmm", "property": "Bader charges", "method": {"name": "r²SCAN, with Bader's analysis of the density", "program": "our DFT code", "known_error": "In our tests on over 100 crystals, our DFT code's and VASP's mean charges of an element differed by 0.01 e in the median, and by about 0.3 e at most, in perchlorates, where our DFT code's match a calculation with all the electrons."}, "notes": ["A Bader charge is not an oxidation state: in a salt it's usually smaller, and in an alloy it also counts how the atoms share the space.", "Our own script averages the atoms' charges, and gives any maximum of the density on a bond between two like atoms of a non-metal or metalloid to those atoms.", "Electrons between the atoms, as in an electride, count as an atom's unless the density has a maximum there.", "The values leave out spin–orbit coupling.", "The remaining notes are on the crystal's structure and ground state.", "A partly filled 5f shell has several states in r²SCAN, and a calculation can end in one that is up to 0.1 eV per atom above the lowest, with another gap and another ranking of the magnetic orders. In our tests, r²SCAN's volumes for metals with moments on uranium ran from 4% too small to 7% too large.", "DFT can miss strong correlation in the 5f bands of uranium, so the real states at the Fermi level may be quite different."], "caution": "The crystal's structure or ground state is in some doubt; see the notes after the results.", "structure": {"cell": {"a": 3.314, "c": 6.546}, "sites": [["U", "1a", 0, 0, 0], ["Sc", "1b", 0, 0, 0.5], ["Tc", "2h", 0.5, 0.5, 0.2229]], "relaxed_in": "r²SCAN", "starting_structure": "a calculated one from the Open Quantum Materials Database"}, "values": {"mean_charges_e": {"U": 0.69, "Sc": 1.48, "Tc": -1.09}, "mean_basin_volumes_Å3": {"U": 18.4, "Sc": 11.2, "Tc": 21.2}}, "ground_state": {"method": "r²SCAN", "program": "our DFT code", "energy_above_hull_meV_per_atom": 77, "magnetic_order": "ferromagnetic", "kind_of_order_is_decided_in_this_method": false}, "notes_on_the_results": {"notes": ["The remaining notes are on the crystal's structure and ground state.", "The crystal lies 77 meV per atom above another structure of this formula, one from our own calculations in space group C2/m.", "The ground state's moments on uranium are the spins alone, without the orbital moments that spin–orbit coupling brings. The real moments on uranium, and their order, may be quite different, and in many such metals they vanish.", "The magnetic order is undecided, since the lowest states are too close to rank with confidence. DFT often gives a metal weak moments that the real one lacks, so this one's may not be real.", "The moments vanish in a run with spin–orbit coupling, so the magnetic order that is given may exist only without it."]}, "run_times": {"this_property": ["Our DFT code, r²SCAN single point with Bader charges (4 atoms, 2,744 k-points, spin-polarised): 1.7 min on 4 vCPUs (AMD EPYC)."]}}